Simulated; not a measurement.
{"formula": "NaB15", "space_group": "I2_12_12_1", "property": "orbital make-up of the electronic states", "method": {"name": "r²SCAN, with Löwdin's projections of the states", "program": "our DFT code", "known_error": "In our tests on 61 crystals, our DFT code and VASP agreed within 0.05 eV on a centre and 1 point on a share nine times in ten, but another choice of orbitals often changes a share by 10 to 60% of itself, and typically moves a centre by 0.1 eV, or by 0.3 for an early metal's d and 0.7 for a metal's p."}, "notes": ["Our DFT code projects the states on free atoms' orbitals, made orthogonal by Löwdin's method, and our own script averages over energy, so counts and shares are approximate.", "A shell's centre is the mean energy of the middle 80% of its filled states, over all its element's atoms, and its marks are the means around their 10% and 90% points. Its count includes its share of the bonds, so a formally empty shell has one too.", "Energies are from the valence-band top, and states are counted down to −17 eV. A shell may have gaps between its marks, so its centre is a mean and needn't be a level. Weight in a distant band can pull a mark far out, and the centre too.", "The shares of the highest filled and the lowest empty state are means over any states that are degenerate with them. Those within 0.3 eV can differ, since a flatter band nearby can outweigh that state.", "The rest of the states lies in shells that aren't named, such as most elements' outer s, or in no orbital, as between the atoms. Most metals' empty p shells aren't projected on, so their neighbours' counts and shares take in part of that weight.", "The remaining notes are on the crystal's structure and ground state.", "The gap in r²SCAN is typically 20 to 30% too narrow, by our tests."], "values": {"filled_shells": {"B 2p": {"electrons_per_atom": 2.4, "centre_eV": -5.22, "lower_mark_eV": -11.9, "upper_mark_eV": -1.3}}, "shares_within_0.3_eV_of_the_valence_band_top_percent": {"B 2p": 94, "the rest": 6}, "shares_within_0.3_eV_of_the_conduction_band_bottom_percent": {"B 2p": 87, "the rest": 13}, "shares_of_the_highest_filled_state_percent": {"B 2p": 95, "the rest": 5}, "shares_of_the_lowest_empty_state_percent": {"B 2p": 87, "the rest": 13}}, "structure": {"cell": {"a": 5.691, "b": 8.214, "c": 10.393}, "sites": [["Na", "4b", 0.25, 0.1491, 0], ["B", "4c", 0, 0.25, 0.3649], ["B", "8d", 0.004, 0.4611, 0.3325], ["B", "8d", 0.022, 0.047, 0.6709], ["B", "8d", 0.081, 0.3391, 0.8108], ["B", "8d", 0.0947, 0.3375, 0.191], ["B", "8d", 0.2319, 0.3368, 0.6601], ["B", "8d", 0.2384, 0.4684, 0.9172], ["B", "8d", 0.2413, 0.1368, 0.4133]], "relaxed_in": "r²SCAN", "starting_structure": "a calculated one from the Open Quantum Materials Database"}, "ground_state": {"method": "r²SCAN", "program": "our DFT code", "energy_above_hull_meV_per_atom": 0, "magnetic_order": "none"}, "run_times": {"this_property": ["Our DFT code, r²SCAN single point with density of states (32 atoms, 6×6×6 k-mesh, 12×12×12 k-mesh for the density of states): 56 s on 16 vCPUs (AMD EPYC)."]}}